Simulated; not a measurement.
{"formula": "CeIr2", "space_group": "Fd-3m", "property": "relaxed structure and ground state", "method": {"name": "r²SCAN+rVV10", "program": "dft", "spin_orbit_shift_from": {"band gap": "r²SCAN+rVV10+SOC", "formation energy": "r²SCAN+rVV10+SOC"}, "in_general": "The crystal is relaxed with density functional theory in a plane-wave PAW code, using r²SCAN+rVV10, with spin. That is r²SCAN, a meta-GGA functional, with the nonlocal rVV10 term for dispersion forces. DFT starts from a learned potential's guess (PET-MAD or PET-OMat) where that lies near the starting structure, and from the starting structure too where the guess goes far. A few collinear magnetic orders are tried wherever a moment survives, and the relaxation keeps the starting symmetry unless such an order lowers it. All this is at 0 K, for perfectly ordered crystals, without zero-point energy, spin–orbit coupling or a Hubbard U."}, "notes": ["r²SCAN leaves the 4f electron of trivalent Ce at the Fermi level, which can make an insulator a metal. A partly filled 4f shell has several states in r²SCAN, and a calculation can end in one that is up to 0.1 eV per atom above the lowest."], "caution": "Some of these results are doubtful; see the notes after them.", "values": {"volume_Å3_per_atom": 17.97, "density_g_per_cm3": 16.16, "formation_energy_eV_per_atom": -0.8, "cohesive_energy_eV_per_atom": 7.31, "band_gap_eV": 0.0, "formation_energy_with_spin_orbit_eV_per_atom": -0.813, "band_gap_with_spin_orbit_eV": 0.0, "magnetic_order": "ferromagnetic", "net_spin_moment_μB_per_formula_unit": 0.31, "largest_atomic_spin_moment_μB": 0.28}, "structure": {"origin_choice": 2, "cell": {"a": 7.555}, "sites": [["Ce", "8a", 0.125, 0.125, 0.125], ["Ir", "16d", 0.5, 0.5, 0.5]], "relaxed_in": "r²SCAN+rVV10", "starting_structure": "a calculated one from the Materials Project", "before_relaxation": {"space_group": "Fd-3m", "origin_choice": 2, "cell": {"a": 7.595}, "sites": [["Ce", "8a", 0.125, 0.125, 0.125], ["Ir", "16d", 0.5, 0.5, 0.5]]}}, "notes_on_the_results": {"notes": ["Relaxed CeIr₂: space group Fd-3m, 6 atoms in the primitive cell, 17.97 Å³ per atom, 16.16 g/cm³", "Neighbours: Ce has 12 Ir at 3.13 Å and 4 Ce at 3.27 Å. Ir has 6 Ir at 2.67 Å and 6 Ce at 3.13 Å [icosahedron].", "Formation energy: −0.800 eV per atom, from fcc Ce (space group Fm-3m) and fcc Ir (space group Fm-3m).", "Cohesive energy: 7.31 eV per atom, from free atoms. The elements' own are Ce 4.35, Ir 7.60. The calculated values leave out spin–orbit coupling, which lowers the cohesive energy of this crystal by 0.47 eV per atom, to 6.84. That estimate combines the change in its formation energy with those in the elements' own cohesive energies.", "Magnetism: undecided, since the lowest states are too close to rank with confidence. One has no moments, and the results here are for another, which is ferromagnetic, with a net moment of 0.31 μB per formula unit (μ₀M = 0.066 T). The moments within atomic spheres, whose radii are about 0.4 of each atom's shortest bond and so grow with it, are Ce 0.28 μB. DFT often gives a metal weak moments that the real one lacks, so these may not be real.", "This is the lowest state found from six collinear starts. On the structure relaxed from parallel spins, rougher runs with fewer k-points give the states these energies in meV per Ce: parallel, 0; no moments, +1.9. With the full k-points, and relaxed only where that promised a gain, the best other state lies 1.9 meV per Ce higher.", "Band gap (r²SCAN+rVV10): none, so it is a metal. The density of states at the Fermi level, averaged over about 0.1 eV, is 1.42 per eV per atom. Its spin polarisation is 1%, in favour of the minority spin.", "In r²SCAN+rVV10 it is a metal with spin–orbit coupling and without it. The density of states isn't corrected, since the ground state and the runs with and without the coupling don't all have the same net moment, which may or may not be the coupling's doing.", "Spin moments in μB with the coupling (and without it, on the same k-mesh), started from the ground state's own along c: Ce 0.00 (0.34), net 0.00 (0.39) per formula unit. Orbital moments aren't counted.", "In r²SCAN+rVV10 the coupling lowers the formation energy by 0.013 eV per atom, to −0.813."]}, "run_times": {"this_calculation": ["r²SCAN+rVV10 single point, 8 runs (6 atoms): from 9 s (7×7×7 k-mesh, light settings) to 1.9 min (9×9×9 k-mesh) on 4 vCPUs, summing to 6.7 min.", "r²SCAN+rVV10 single point, 3 runs (12 atoms, spin-polarised, light settings): from 38 s (256 k-points) to 46 s (216 k-points) on 16 vCPUs (AMD EPYC), summing to 2.1 min.", "r²SCAN+rVV10 relaxation (6 atoms, 7×7×7 k-mesh, spin-polarised, 4 steps): 2.3 min on 4 vCPUs (Intel Xeon).", "r²SCAN+rVV10 single point with band energies (6 atoms, 9×9×9 k-mesh, bands at 72 k-points, spin-polarised): 40 s on 4 vCPUs (AMD EPYC).", "r²SCAN+rVV10 single point with density of states (6 atoms, 6×6×6 k-mesh, 12×12×12 k-mesh for the density of states, spin-polarised): 5.0 min on 4 vCPUs (Intel Xeon).", "r²SCAN+rVV10+SOC single point with density of states (6 atoms, 6×6×6 k-mesh, 12×12×12 k-mesh for the density of states): 2.0 min on 16 vCPUs (AMD EPYC).", "Together these used 2.1 vCPU-hours."]}}